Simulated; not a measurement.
{"formula": "Cu6TaNbS8", "space_group": "P-4m2", "property": "effective masses", "method": {"name": "r²SCAN without spin–orbit coupling or phonons, as the bare bands' conductivity masses, averaged over each edge's carriers at 300 K", "program": "The DFT code and BoltzTraP2 26.3.1", "known_error": "In our tests against HSE06 with spin–orbit coupling, r²SCAN's mean masses were 8% off for the electrons of 12 semiconductors and 13% off for the holes of nine, which were mostly too light."}, "notes": ["A carrier's mass is the harmonic mean over directions.", "The distance to the next band is the least at one k-point, among the states within 0.1 eV of the edge.", "Spin–orbit coupling on its heavy atoms can change the masses markedly.", "Spin–orbit coupling splits a degenerate valence top, and can make the holes' density-of-states mass lighter.", "The calculated cell is nearly 8 copies of a smaller one. That folds the bands, so the next band can be the same one, brought from another wavevector.", "The remaining notes are on the crystal's structure and ground state.", "r²SCAN puts Cu's and Ag's filled d levels too high, so such a compound's gap is typically 0.6 to 1.1 eV too narrow, and can close."], "structure": {"cell": {"a": 7.763, "c": 5.489}, "sites": [["Cu", "1a", 0, 0, 0], ["Cu", "1b", 0.5, 0.5, 0], ["Cu", "4i", 0.2495, 0.2495, 0.5], ["Ta", "1c", 0.5, 0.5, 0.5], ["Nb", "1d", 0, 0, 0.5], ["S", "4j", 0.243, 0, 0.2569], ["S", "4k", 0.2574, 0.5, 0.2575]], "relaxed_in": "r²SCAN", "starting_structure": "a calculated one from the Materials Project"}, "values": {"electron_mass_mₑ": 1.4, "electron_masses_by_direction_mₑ": {"in the ab plane": 1.4, "along c": 1.2}, "electron_density_of_states_mass_mₑ": 1.5, "effective_density_of_conduction_states_at_300_K_per_cm3": 4.4e+19, "distance_to_the_next_conduction_band_eV": 0.11, "hole_mass_mₑ": 0.98, "hole_density_of_states_mass_mₑ": 2.3, "effective_density_of_valence_states_at_300_K_per_cm3": 8.6e+19, "distance_to_the_next_valence_band_eV": 0.0}, "ground_state": {"method": "r²SCAN", "program": "dft", "energy_above_hull_meV_per_atom": 0, "magnetic_order": "none"}, "notes_on_the_results": {"notes": ["Three bands meet at the valence top."]}, "run_times": {"this_property": ["r²SCAN single point with band energies (16 atoms, 45 k-points, bands at 27 k-points): 30 s on 4 vCPUs (AMD EPYC).", "r²SCAN single point with band energies, 5 runs (16 atoms, 45 k-points): from 17 s (bands at 54 k-points) to 47 s (bands at 320 k-points) on 16 vCPUs (AMD EPYC), summing to 2.9 min.", "BoltzTraP2, band interpolation and Boltzmann transport (16 atoms, 8 bands, 440 irreducible k-points): 9 s on 4 vCPUs (AMD EPYC).", "Together these used 49 vCPU-minutes."]}}